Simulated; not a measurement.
{"formula": "Cs3NaPb4", "space_group": "Cmcm", "property": "Bader charges", "method": {"name": "r²SCAN, with Bader's analysis of the density", "program": "our DFT code", "known_error": "In our tests on over 100 crystals, our DFT code's and VASP's mean charges of an element differed by 0.01 e in the median, and by about 0.3 e at most, in perchlorates, where our DFT code's match a calculation with all the electrons."}, "notes": ["Sites are numbered by element in the order of the structure's list, and are given only where an element's atoms differ by 0.05 e or more.", "A Bader charge is not an oxidation state: in a salt it's usually smaller, and in an alloy it also counts how the atoms share the space.", "Our own script averages the atoms' charges, and gives any maximum of the density on a bond between two like atoms of a non-metal or metalloid to those atoms.", "The values leave out spin–orbit coupling."], "caution": "The crystal's structure or ground state is in some doubt; see the notes after the results.", "structure": {"cell": {"a": 7.416, "b": 17.507, "c": 11.175}, "sites": [["Cs", "4c", 0, 0.2373, 0.25], ["Cs", "8f", 0, 0.3885, 0.5548], ["Na", "4a", 0, 0, 0], ["Pb", "8f", 0, 0.1715, 0.6137], ["Pb", "8g", 0.2179, 0.9528, 0.25]], "relaxed_in": "r²SCAN", "starting_structure": "a measured one from the Crystallography Open Database"}, "values": {"mean_charges_e": {"Cs": 0.69, "Na": 0.77, "Pb": -0.71}, "charges_of_unlike_sites_e": {"Pb1": -0.67, "Pb2": -0.75}, "mean_basin_volumes_Å3": {"Cs": 45.6, "Na": 12.1, "Pb": 53.4}}, "ground_state": {"method": "r²SCAN", "program": "our DFT code", "energy_above_hull_meV_per_atom": 0, "magnetic_order": "none"}, "notes_on_the_results": {"notes": ["The remaining notes are on the crystal's structure and ground state.", "Spin–orbit coupling narrows the gap in r²SCAN little, if at all. In our tests on such compounds of Pb, Bi or Po, that gap was typically 20 to 30% narrower than HSE06's, which may itself be too wide."]}, "run_times": {"this_property": ["Our DFT code, r²SCAN single point with Bader charges (16 atoms, 72 k-points): 49 s on 4 vCPUs (AMD EPYC)."]}}